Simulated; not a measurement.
{"formula": "Ca3Pd7Cu2", "space_group": "R-3m", "property": "orbital make-up of the electronic states", "method": {"name": "r²SCAN, with Löwdin's projections of the states", "program": "our DFT code", "known_error": "In our tests on 61 crystals, our DFT code and VASP agreed within 0.05 eV on a centre and 1 point on a share nine times in ten, but another choice of orbitals often changes a share by 10 to 60% of itself, and typically moves a centre by 0.1 eV, or by 0.3 for an early metal's d and 0.7 for a metal's p."}, "notes": ["Our DFT code projects the states on free atoms' orbitals, made orthogonal by Löwdin's method, and our own script averages over energy, so counts and shares are approximate.", "A shell's centre is the mean energy of the middle 80% of its filled states, over all its element's atoms, and its marks are the means around their 10% and 90% points. Its count includes its share of the bonds, so a formally empty shell has one too.", "Energies are from the Fermi level, and states are counted down to −12 eV. A shell may have gaps between its marks, so its centre is a mean and needn't be a level. Weight in a distant band can pull a mark far out, and the centre too.", "Densities of states are of both spins, and are converged to about 5%, except beside narrow peaks and in dips. Those at the Fermi level are averaged over about 0.1 eV, so beside a steep edge they take in its tail.", "The rest of the states lies in shells that aren't named, such as most elements' outer s, or in no orbital, as between the atoms. Most metals' empty p shells aren't projected on, so their neighbours' counts and shares take in part of that weight.", "The empty d shell of Ca is projected on for the shares, and not for the counts.", "The d shell of Ca is wide enough to take in part of the neighbours' states, so its weight at the Fermi level can be too high."], "structure": {"cell": {"a": 5.381, "c": 25.535}, "sites": [["Ca", "3a", 0, 0, 0], ["Ca", "6c", 0, 0, 0.1397], ["Pd", "3b", 0, 0, 0.5], ["Pd", "18h", 0.1658, 0.8342, 0.2533], ["Cu", "6c", 0, 0, 0.3334]], "relaxed_in": "r²SCAN", "starting_structure": "a calculated one from the Alexandria database"}, "values": {"filled_shells": {"Pd 4d": {"electrons_per_atom": 9.5, "centre_eV": -2.73, "lower_mark_eV": -4.3, "upper_mark_eV": -1.0}, "Cu 3d": {"electrons_per_atom": 9.8, "centre_eV": -2.39, "lower_mark_eV": -3.8, "upper_mark_eV": -1.2}}, "states_at_the_fermi_level_per_eV_per_atom": 0.36, "mean_states_per_eV_per_atom_in_ranges_from_the_fermi_level": {"−1.5 to 0 eV": 0.98, "−0.3 to 0 eV": 0.46, "0 to 0.3 eV": 0.33, "0 to 1.5 eV": 0.34}, "shares_at_the_fermi_level_percent": {"Pd 4d": 57, "Ca 3d": 8, "Cu 3d": 4, "the rest": 31}, "states_at_the_fermi_level_per_eV_per_atom_of_its_element": {"Ca 3d": 0.12, "Pd 4d": 0.35, "Cu 3d": 0.088}}, "ground_state": {"method": "r²SCAN", "program": "our DFT code", "energy_above_hull_meV_per_atom": 10, "magnetic_order": "none"}, "notes_on_the_results": {"notes": ["Within 1.5 eV of the Fermi level the density of states, per eV and atom and averaged over about 0.1 eV, is highest (2.39) at the lower end of that range. Within 1.5 eV of the Fermi level it is lowest (0.30) at +0.65 eV."]}, "run_times": {"this_property": ["Our DFT code, r²SCAN single point with density of states, 2 runs (12 atoms, 8×8×8 k-mesh, 14×14×14 k-mesh for the density of states): 55 to 69 s each on 16 vCPUs (Intel Xeon).", "Of these, the runs added for the analysis of the shells (methods run: r²SCAN) used 15 vCPU-minutes.", "Of these, the runs added for the analysis of the Fermi level (methods run: r²SCAN) used 18 vCPU-minutes.", "A calculation may also rest on runs that weren't added for it."]}}